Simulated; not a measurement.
{"material": "amorphous SiO₂/largely crystalline HfO₂ with an oxide layer of 75% Zr and 25% Na", "family": "dipole layers between amorphous silica and largely crystalline hafnia", "design": {"dopant": "Zr", "codopant": "Na", "share": 25}, "added_cations_1e14_per_cm2": {"Na": 1.81, "Zr": 5.44}, "method": "Learned potentials made this structure. NEP89 quenched the two films, and PET-MAD relaxed them, and then, with every mass set to 25 u, melted the middle of the stack at 5000 K, held it at 3200 K for 4.5 ps, cooled it to 1400 K in 9 ps and then to 100 K, and relaxed it. r²SCAN at 500 eV (PAW, Γ point, dipole correction) then relaxed it for up to 12 steps, towards 0.12 eV/Å. Atoms tagged 0 stayed where the potentials put them, and those tagged 2 moved as one body. The undoped stacks' and crystalline oxides' values were calculated beforehand in the DFT code, with the same PAW files. A threshold shift is the vacuum step of a blank, which is the same stack with a layer of HfO₂, less this stack's.", "check_against_measurements": "This method missed its check: for six elements, differences between mean shifts were 0.32 V off, where 0.25 was allowed and predicting no change gives 0.44. That supports a large change's direction, and not its size. The other quantities are unchecked. No measured shift was compared for Na. No measured shift was compared for Zr.", "limits": "There is no silicon channel, gate metal or fixed charge, and the layer was put at the interface by hand. The potentials have no explicit long-range electrostatics. PET-MAD's energies favour large dipoles more than r²SCAN's do, so it probably exaggerates differences between layers. The slab's free faces can set its gap. The melt's height is fixed by an assumed volume for each oxide, which the added thickness mostly repeats.", "note": "This is one small glass. Its step scatters from glass to glass by 0.6 to 1.2 V, depending on the layer, so only the mean of many is a prediction. A state's shares are as the DFT code divides it among the atoms, and another division would give other shares.", "zero_of_the_shifts": "The blank only adds HfO₂ to HfO₂, which should shift nothing, yet its vacuum step lies 0.26 ± 0.05 V from that of the stack with no layer, for an unknown cause. So the zero of these shifts is unsure by about that much, and those from the blank were mostly more negative than the measured ones.", "threshold_shift_of_all_cells_V": {"mean": -0.462, "standard_error": 0.076, "cells": 128, "mean_from_the_stack_with_no_layer": -0.198}, "r2SCAN": {"vacuum_step_hafnia_less_silica_eV": 0.358, "slab_gap_eV": 3.187, "highest_filled_state_shares": {"O": 0.94, "Si": 0.0, "Hf": 0.03, "Na": 0.01, "Zr": 0.01}, "lowest_empty_state_shares": {"O": 0.63, "Si": 0.37, "Hf": 0.0, "Na": 0.0, "Zr": 0.01}, "threshold_shift_V": -1.95, "largest_force_left_eV_per_angstrom": 0.08, "dopants": {"Na": {"effective_coordination_number": 4.04, "oxygen_bond_angstrom": 2.459, "share_of_its_oxygens_on_Si": 0.4, "share_of_its_oxygens_on_Hf": 0.6}, "Zr": {"effective_coordination_number": 5.0, "oxygen_bond_angstrom": 2.064, "share_of_its_oxygens_on_Si": 0.46, "share_of_its_oxygens_on_Hf": 0.5}}, "Si_O_Si_bridges": 42, "oxygens_on_one_Si": 11, "O_O_bonds": 0}, "structure_from_the_learned_potentials": {"cell_angstrom": [10.5, 10.5, 29.0], "elements": "O O O Si O Si O Si O O O Si Si O Si O Si O O Si O O O Si Si O O O Si Si O Si O Si O Si O Si O Si O O Si O Si O O O O Si O O O O O O O O O O Si O Si O Si O O O O O Si O O O O O Hf O Hf Hf Hf Hf O O O O Hf O O Hf O O Hf O O Hf O O Hf O O O Hf O O O O Hf O Hf Hf O O O Hf O Hf O Hf O Hf O O Hf O O O O O O O O O O Hf Hf O Hf O Hf O O Hf O Na O Na O Zr O Zr O O O O O O O O Zr O Zr O Zr Zr", "tags": "000101100101110000010110110111000110101010011011010010101100001101010001111121112211212122222212221121112121221222111212111222212112112122122112111111111111111111111", "positions_angstrom": [[5.747, 2.725, 7.645], [1.735, 3.892, 5.676], [0.318, 4.396, 7.823], [6.228, 3.121, 9.135], [6.294, 5.914, 7.505], [6.442, 5.009, 11.089], [10.218, 4.606, 10.538], [0.259, 4.372, 6.195], [9.318, 0.576, 5.414], [0.463, 5.501, 17.793], [5.131, 6.697, 5.409], [9.507, 8.71, 11.349], [0.342, 5.117, 9.24], [0.167, 2.154, 12.093], [8.843, 1.992, 6.075], [10.344, 5.91, 5.792], [7.461, 5.685, 8.607], [9.013, 8.357, 6.054], [1.593, 8.544, 7.778], [6.495, 9.036, 11.06], [6.5, 4.325, 5.454], [5.559, 8.855, 9.775], [8.23, 1.611, 11.857], [5.953, 2.95, 6.056], [1.454, 7.995, 9.306], [6.027, 8.093, 12.27], [3.918, 0.04, 8.641], [9.547, 5.426, 13.796], [8.78, 6.829, 13.83], [4.166, 8.941, 8.991], [9.634, 3.344, 5.585], [9.035, 6.769, 6.256], [1.346, 0.962, 8.447], [1.645, 2.754, 14.962], [7.683, 4.315, 11.831], [6.416, 5.857, 5.875], [0.181, 8.396, 10.248], [2.049, 9.017, 6.296], [6.457, 1.787, 9.997], [10.226, 0.905, 8.478], [7.04, 6.23, 10.083], [4.352, 7.884, 7.748], [3.193, 3.701, 6.404], [1.324, 6.368, 9.174], [5.667, 6.812, 13.199], [0.735, 9.336, 5.438], [2.898, 8.429, 9.926], [5.768, 2.287, 12.68], [9.304, 1.963, 7.644], [6.625, 1.502, 11.598], [8.743, 6.346, 7.829], [9.842, 10.011, 7.751], [3.043, 2.24, 14.382], [4.4, 3.028, 5.491], [8.062, 8.929, 10.637], [3.531, 5.275, 6.885], [5.409, 4.11, 10.146], [5.431, 5.582, 12.207], [7.236, 1.981, 5.74], [2.794, 10.474, 6.403], [9.833, 9.723, 6.151], [7.792, 6.409, 5.301], [9.717, 1.022, 11.549], [0.762, 3.796, 14.05], [3.943, 6.858, 6.511], [9.74, 0.841, 9.965], [7.516, 4.09, 8.924], [9.261, 7.61, 12.504], [2.828, 7.73, 5.698], [3.059, 2.506, 7.526], [2.815, 0.906, 7.756], [6.189, 10.453, 11.778], [2.29, 0.369, 19.862], [9.145, 0.413, 19.623], [1.879, 6.598, 15.345], [2.836, 9.069, 16.234], [0.502, 5.68, 23.269], [1.913, 3.837, 16.19], [9.282, 4.229, 18.396], [0.537, 1.465, 19.582], [2.253, 8.345, 22.164], [7.501, 5.681, 23.269], [9.202, 2.907, 20.056], [5.802, 3.506, 15.794], [7.502, 6.933, 21.685], [6.15, 0.406, 18.735], [9.251, 8.344, 22.167], [5.741, 2.674, 20.099], [7.5, 4.209, 21.881], [5.748, 3.093, 22.171], [0.5, 9.459, 21.881], [9.25, 4.533, 23.696], [7.503, 0.428, 23.275], [7.499, 1.682, 21.693], [0.492, 8.215, 18.019], [0.501, 0.428, 23.275], [5.756, 9.781, 23.696], [2.251, 4.531, 23.698], [2.216, 4.244, 18.3], [2.302, 2.877, 19.974], [7.504, 9.462, 21.878], [5.796, 7.99, 20.123], [7.456, 6.88, 19.563], [9.26, 5.681, 19.795], [5.746, 1.725, 23.647], [7.132, 6.635, 14.007], [2.25, 6.973, 23.636], [0.513, 6.805, 19.524], [5.751, 6.976, 23.639], [4.0, 5.681, 23.267], [5.855, 4.343, 17.63], [3.998, 4.208, 21.879], [9.249, 9.78, 23.699], [9.253, 1.723, 23.647], [2.263, 9.477, 18.299], [7.655, 8.245, 17.95], [5.247, 10.018, 17.19], [2.249, 1.721, 23.65], [9.361, 9.493, 18.238], [5.749, 4.535, 23.693], [3.96, 1.712, 19.5], [5.691, 5.592, 19.333], [5.365, 0.592, 15.462], [2.249, 3.09, 22.174], [0.501, 6.932, 21.684], [4.002, 6.933, 21.683], [2.254, 9.779, 23.694], [0.46, 2.946, 18.242], [9.254, 6.974, 23.641], [7.546, 3.005, 18.014], [2.258, 8.138, 19.95], [0.501, 1.681, 21.692], [3.36, 5.918, 17.698], [3.652, 0.548, 17.829], [9.249, 3.093, 22.172], [4.053, 6.844, 19.527], [3.998, 1.682, 21.692], [5.754, 8.345, 22.164], [9.239, 8.184, 20.003], [4.003, 0.428, 23.274], [4.006, 9.461, 21.88], [0.602, 0.174, 17.966], [7.461, 1.676, 19.578], [0.501, 4.208, 21.882], [0.849, 9.641, 15.326], [8.583, 2.502, 14.207], [4.86, 9.491, 13.908], [5.783, 8.505, 15.922], [9.25, 1.988, 15.946], [7.711, 5.637, 17.749], [5.03, 2.282, 14.57], [9.446, 3.968, 16.339], [0.637, 1.531, 15.37], [2.174, 5.585, 19.835], [5.553, 5.995, 16.437], [4.423, 7.137, 14.106], [4.191, 8.352, 18.123], [9.118, 7.396, 15.309], [9.949, 10.041, 12.178], [3.691, 7.22, 16.103], [8.656, 0.227, 16.744], [0.465, 5.305, 15.567], [4.09, 3.306, 18.148], [9.389, 3.605, 12.758], [7.18, 7.141, 16.306]]}, "structure_after_r2SCAN": {"cell_angstrom": [10.5, 10.5, 29.0], "elements": "O O O Si O Si O Si O O O Si Si O Si O Si O O Si O O O Si Si O O O Si Si O Si O Si O Si O Si O Si O O Si O Si O O O O Si O O O O O O O O O O Si O Si O Si O O O O O Si O O O O O Hf O Hf Hf Hf Hf O O O O Hf O O Hf O O Hf O O Hf O O Hf O O O Hf O O O O Hf O Hf Hf O O O Hf O Hf O Hf O Hf O O Hf O O O O O O O O O O Hf Hf O Hf O Hf O O Hf O Na O Na O Zr O Zr O O O O O O O O Zr O Zr O Zr Zr", "tags": "000101100101110000010110110111000110101010011011010010101100001101010001111121112211212122222212221121112121221222111212111222212112112122122112111111111111111111111", "positions_angstrom": [[5.747, 2.725, 7.645], [1.735, 3.892, 5.676], [0.318, 4.396, 7.823], [6.235, 3.135, 9.156], [6.294, 5.914, 7.505], [6.474, 5.05, 11.129], [10.272, 4.657, 10.533], [0.259, 4.372, 6.195], [9.318, 0.576, 5.414], [0.526, 6.072, 17.689], [5.131, 6.697, 5.409], [9.559, 8.856, 11.253], [0.401, 5.134, 9.23], [0.278, 2.285, 12.056], [8.843, 1.992, 6.075], [10.344, 5.91, 5.792], [7.461, 5.685, 8.607], [9.013, 8.357, 6.054], [1.593, 8.544, 7.778], [6.59, 9.143, 10.954], [6.5, 4.325, 5.454], [5.648, 8.957, 9.669], [8.318, 1.615, 11.94], [5.953, 2.95, 6.056], [1.514, 7.999, 9.306], [6.175, 8.101, 12.07], [3.918, 0.04, 8.641], [9.625, 5.689, 13.648], [8.782, 7.032, 13.729], [4.21, 8.956, 8.981], [9.634, 3.344, 5.585], [9.035, 6.769, 6.256], [1.346, 0.962, 8.447], [1.919, 3.312, 14.85], [7.758, 4.385, 11.809], [6.416, 5.857, 5.875], [0.232, 8.429, 10.192], [2.049, 9.017, 6.296], [6.552, 1.818, 10.006], [10.226, 0.905, 8.478], [7.041, 6.251, 10.063], [4.352, 7.884, 7.748], [3.193, 3.701, 6.404], [1.39, 6.372, 9.146], [5.701, 6.989, 13.136], [0.735, 9.336, 5.438], [2.96, 8.422, 9.918], [5.893, 2.378, 12.672], [9.304, 1.963, 7.644], [6.734, 1.555, 11.618], [8.743, 6.346, 7.829], [9.842, 10.011, 7.751], [3.364, 2.867, 14.344], [4.4, 3.028, 5.491], [8.149, 9.133, 10.485], [3.531, 5.275, 6.885], [5.438, 4.128, 10.181], [5.48, 5.652, 12.26], [7.236, 1.981, 5.74], [2.794, 10.474, 6.403], [9.833, 9.723, 6.151], [7.792, 6.409, 5.301], [9.82, 1.142, 11.558], [0.984, 4.243, 13.872], [3.943, 6.858, 6.511], [9.763, 0.962, 9.963], [7.516, 4.09, 8.924], [9.172, 7.785, 12.371], [2.828, 7.73, 5.698], [3.059, 2.506, 7.526], [2.815, 0.906, 7.756], [6.249, 10.509, 11.756], [2.374, 1.024, 19.747], [9.346, 1.032, 19.581], [1.901, 7.162, 15.233], [2.823, 9.586, 16.201], [0.57, 6.321, 23.166], [2.031, 4.432, 16.066], [9.346, 4.834, 18.269], [0.628, 2.074, 19.481], [2.321, 8.986, 22.062], [7.569, 6.322, 23.166], [9.319, 3.539, 19.95], [6.036, 3.993, 15.76], [7.57, 7.574, 21.583], [6.97, 0.729, 18.477], [9.319, 8.985, 22.065], [5.818, 3.146, 19.923], [7.568, 4.85, 21.779], [5.816, 3.734, 22.069], [0.568, 10.101, 21.779], [9.318, 5.174, 23.594], [7.571, 1.07, 23.172], [7.567, 2.324, 21.591], [0.494, 8.82, 17.945], [0.569, 1.069, 23.173], [5.824, 10.423, 23.594], [2.319, 5.172, 23.596], [2.244, 4.864, 18.178], [2.295, 3.535, 19.861], [7.572, 10.103, 21.775], [5.869, 8.617, 20.001], [7.508, 7.478, 19.47], [9.333, 6.295, 19.68], [5.814, 2.366, 23.545], [7.154, 6.832, 13.976], [2.318, 7.614, 23.534], [0.566, 7.416, 19.418], [5.819, 7.617, 23.536], [4.068, 6.322, 23.165], [5.938, 4.828, 17.593], [4.066, 4.849, 21.776], [9.317, 10.421, 23.597], [9.321, 2.364, 23.545], [2.404, 10.09, 18.188], [7.674, 8.767, 17.771], [5.685, 10.351, 17.263], [2.317, 2.362, 23.547], [9.383, 10.108, 18.176], [5.817, 5.176, 23.591], [3.967, 2.364, 19.443], [5.734, 6.154, 19.264], [5.569, 1.009, 15.579], [2.317, 3.732, 22.071], [0.569, 7.574, 21.581], [4.069, 7.574, 21.581], [2.322, 10.42, 23.592], [0.469, 3.444, 18.003], [9.322, 7.615, 23.538], [7.658, 3.573, 17.953], [2.364, 8.77, 19.811], [0.569, 2.322, 21.589], [3.356, 6.511, 17.603], [4.149, 0.924, 18.029], [9.317, 3.734, 22.07], [4.113, 7.414, 19.425], [4.066, 2.323, 21.589], [5.822, 8.986, 22.062], [9.234, 8.798, 19.899], [4.071, 1.069, 23.172], [4.074, 10.102, 21.778], [0.724, 0.757, 17.878], [7.638, 2.264, 19.506], [0.569, 4.849, 21.779], [0.79, 10.014, 15.343], [8.885, 2.824, 14.232], [5.118, 9.918, 13.891], [5.893, 8.932, 15.764], [9.683, 2.463, 15.993], [7.751, 6.16, 17.697], [5.321, 2.664, 14.616], [9.524, 4.546, 16.205], [1.008, 2.031, 15.289], [2.222, 6.2, 19.743], [5.577, 6.453, 16.39], [4.49, 7.5, 13.994], [4.36, 8.812, 17.951], [9.195, 7.645, 15.166], [10.107, 10.134, 12.094], [3.732, 7.758, 16.015], [8.983, 0.656, 16.463], [0.532, 5.809, 15.403], [4.105, 3.879, 18.025], [9.573, 3.829, 12.716], [7.238, 7.526, 16.192]]}, "run_times": ["melt and quench of 2 cells with the learned potential PET-MAD, 64 runs (165 atoms): 2,110 to 6,546 s each on 4 vCPUs (AMD EPYC, Intel Xeon).", "r²SCAN relaxation, 128 runs (165 atoms): 109 to 1,124 s each on 16 vCPUs (AMD EPYC, Intel Xeon).", "HSE06 single point, 4 runs (165 atoms): 453 to 757 s each on 16 vCPUs (AMD EPYC)."]}